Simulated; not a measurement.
{"formula": "K3SbSe3", "space_group": "P2_13", "property": "refractive index and optical absorption", "method": {"name": "r²SCAN+rVV10 by independent particles, moved to HSE06's gap, without excitons, local fields, phonons or spin–orbit coupling", "program": "dft", "known_error": "In our tests on 54 crystals with direct gaps over 1.2 eV, it missed the refractive index measured below the gap by 3% on average, while Abbe numbers were about a quarter too high, and absorption near the edge was often only half the measured."}, "notes": ["If p, d or f levels of Sb form a band edge, spin–orbit coupling mixes them, which can brighten a weak or forbidden transition, though not one that parity forbids.", "The onsets share the error of HSE06's gap. In our tests on 150 semiconductors to which it gave 1 to 4 eV, HSE06 missed the measured gap by 0.3 eV on average, and was up to about 1 eV too narrow in ionic ones.", "Coordinates of k are in the reciprocal axes of the conventional cell.", "The remaining notes are on the crystal's structure and ground state.", "The gap in r²SCAN+rVV10 is typically 20 to 30% too narrow, by our tests."], "caution": "Some of these results are doubtful; see the notes after them.", "structure": {"cell": {"a": 9.711}, "sites": [["K", "4a", 0.0751, 0.0751, 0.0751], ["K", "4a", 0.3138, 0.3138, 0.3138], ["K", "4a", 0.8203, 0.8203, 0.8203], ["Sb", "4a", 0.5313, 0.5313, 0.5313], ["Se", "12b", 0.0023, 0.2215, 0.3936]], "relaxed_in": "r²SCAN+rVV10", "starting_structure": "a measured one from the Crystallography Open Database"}, "values": {"refractive_index_at_long_wavelengths": 2.15, "electronic_permittivity": 4.64, "refractive_index_at_589_nm": 2.32, "abbe_number": 8.1, "onset_of_direct_absorption_at_1_per_μm_eV": 3.15, "onset_above_band_gap_eV": 0.05, "onset_of_direct_absorption_at_10_per_μm_eV": 3.16, "direct_absorption_at_589_nm_per_μm": 0, "efficiency_of_an_ideal_solar_cell_0.5_μm_thick_by_direct_absorption_percent": 3.1}, "ground_state": {"method": "r²SCAN+rVV10", "program": "dft", "energy_above_hull_meV_per_atom": 0, "magnetic_order": "none"}, "notes_on_the_results": {"notes": ["Every transition is moved up by 0.50 eV, which makes the least direct gap 3.15 eV, as in HSE06. The band gap in HSE06 is 3.10 eV, and without phonons nothing is absorbed between the two.", "The transition across r²SCAN+rVV10's least direct gap, at a point near k = (0.39, 0, 0), is weak: its Kane energy 2|p|²/m is 0.32 eV, as a mean over polarisations. That is summed over the 2 transitions within about 0.03 eV of the lowest. The first transition at that point whose mean Kane energy is 1 eV or more lies 0.45 eV higher. But absorption is strong just above that gap, so the transition across the least direct gap doesn't describe the edge.", "Up to 10 eV, the mean ε₂, smoothed by 0.1 eV, has peaks of 5.8 at 3.7 eV and 7.8 at 6.6 eV.", "Sunlight (AM1.5G) offers 1.4 mA/cm² above the band gap of 3.10 eV, of which a film 500 nm thick on a mirror, with no reflection at its front, absorbs 1.2. With only the radiative loss of a perfect absorber with that gap, a film's efficiency would be 3.1%.", "Spin–orbit coupling, which is left out, narrows the least direct gap by 0.13 eV, and may move the onsets by as much."]}, "run_times": {"this_property": ["HSE06 single point with band energies (28 atoms, 3×3×3 k-mesh, bands at 6 k-points): 1.9 min on 32 vCPUs (AMD EPYC).", "r²SCAN+rVV10 single point with independent-particle optics (28 atoms, 3×3×3 k-mesh, 337 bands, k·p interpolation between the k-points): 1.9 min on 4 vCPUs (AMD EPYC).", "r²SCAN+rVV10 single point with independent-particle optics (28 atoms, 3×3×3 k-mesh, 1 k-point for the optics, 64 empty bands): 29 s on 16 vCPUs (AMD EPYC).", "Together these used 75 vCPU-minutes."]}}